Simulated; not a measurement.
{"formula": "La2O2Te", "space_group": "I4/mmm", "property": "effective masses", "method": {"name": "r²SCAN without spin–orbit coupling or phonons, as the bare bands' conductivity masses, averaged over each edge's carriers at 300 K", "program": "The DFT code and BoltzTraP2 26.3.1", "known_error": "In our tests against HSE06 with spin–orbit coupling, r²SCAN's mean masses were 8% off for the electrons of 12 semiconductors and 13% off for the holes of nine, which were mostly too light."}, "notes": ["A carrier's mass is the harmonic mean over directions.", "The distance to the next band is the least at one k-point, among the states within 0.1 eV of the edge.", "Spin–orbit coupling on its heavy atoms can change the masses markedly.", "Coordinates of k are in the reciprocal axes of the conventional cell.", "The remaining notes are on the crystal's structure and ground state.", "The gap in r²SCAN is typically 20 to 30% too narrow, by our tests.", "With spin–orbit coupling a gap in r²SCAN is usually too narrow, so it needn't be nearer the real one than the gap without."], "caution": "Some of these results are doubtful; see the notes after them.", "structure": {"cell": {"a": 4.131, "c": 13.159}, "sites": [["La", "4e", 0, 0, 0.3409], ["O", "4d", 0, 0.5, 0.25], ["Te", "2a", 0, 0, 0]], "relaxed_in": "r²SCAN", "starting_structure": "a measured one from the Crystallography Open Database"}, "values": {"electron_mass_mₑ": 1.8, "electron_masses_by_direction_mₑ": {"in the ab plane": 1.5, "along c": 3.1}, "electron_density_of_states_mass_mₑ": 4.0, "effective_density_of_conduction_states_at_300_K_per_cm3": 2e+20, "conduction_bottom_at": "zone-boundary point k = (0, 0, 1)", "distance_to_the_next_conduction_band_eV": 0.11, "hole_mass_mₑ": 0.58, "hole_masses_by_direction_mₑ": {"in the ab plane": 0.42, "along c": 2.4}, "hole_density_of_states_mass_mₑ": 3.3, "effective_density_of_valence_states_at_300_K_per_cm3": 1.5e+20, "valence_top_at": "near k = (0.3, 0, 0)", "distance_to_the_next_valence_band_eV": 0.0}, "ground_state": {"method": "r²SCAN", "program": "dft", "energy_above_hull_meV_per_atom": 0, "magnetic_order": "none"}, "notes_on_the_results": {"notes": ["HSE06 puts the conduction bottom near k = (0.4, 0.4, 1), so the electrons' masses may differ from these.", "With spin–orbit coupling the valence top is at Γ, so the holes' masses may differ from these."]}, "run_times": {"this_property": ["r²SCAN single point with band energies, 6 runs (5 atoms, 100 k-points): from 5 s (bands at 60 k-points) to 14 s (bands at 320 k-points) on 4 vCPUs, summing to 61 s.", "BoltzTraP2, band interpolation and Boltzmann transport (5 atoms, 4 bands, 792 irreducible k-points): 29 s on 4 vCPUs (Intel Xeon).", "Together these used 6.0 vCPU-minutes."]}}